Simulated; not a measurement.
{"formula": "Na2CaCdSb2", "space_group": "Pmc2_1", "property": "electric field gradients and quadrupole couplings", "method": {"name": "r²SCAN+rVV10", "program": "dft", "known_error": "In our tests on 74 crystals, 83 quadrupole couplings of various elements lay typically 10% from the measured ones, and within 25% four times in five, though small ones can be far off."}, "notes": ["The gradients are for atoms at rest. Vzz is the tensor's principal value of largest size. A coupling is the size of eQVzz/h, for the isotope's tabulated quadrupole moment Q (Stone, IAEA, INDC(NDS)-0833, 2021). A site's number counts its element's sites in the structure's order.", "Spin–orbit coupling is left out, which can move the gradients at and beside Sb. In our tests it moved some heavy elements' by next to nothing, and Bi's in Bi₂Se₃ by over half.", "The remaining notes are on the crystal's structure and ground state.", "Without spin–orbit coupling, a narrow gap in r²SCAN+rVV10 of a compound of Sb, Te, Hg or Tl can be too wide as well as too narrow.", "With spin–orbit coupling a gap in r²SCAN+rVV10 is usually too narrow, so it needn't be nearer the real one than the gap without."], "caution": "Some of these results are doubtful; see the notes after them.", "values": {"sites": {"Na1": {"Vzz_1e21_V_per_m2": -0.52, "asymmetry": 0.8, "isotope": "23Na", "quadrupole_coupling_size_MHz": 1.32, "highest_NQR_line_MHz": 0.725}, "Na2": {"Vzz_1e21_V_per_m2": 0.25, "asymmetry": 0.4, "isotope": "23Na", "quadrupole_coupling_size_MHz": 0.629, "highest_NQR_line_MHz": 0.323}, "Ca": {"Vzz_1e21_V_per_m2": 0.73, "asymmetry": 0.58, "isotope": "43Ca", "quadrupole_coupling_size_MHz": 0.719, "highest_NQR_line_MHz": 0.149}, "Cd": {"Vzz_1e21_V_per_m2": 5.19, "asymmetry": 0.79}, "Sb1": {"Vzz_1e21_V_per_m2": -17.7, "asymmetry": 0.41, "Vzz_axis": "at 87° to its shortest bond (to Cd)", "isotope": "121Sb", "quadrupole_coupling_size_MHz": 233, "highest_NQR_line_MHz": 67.7}, "Sb2": {"Vzz_1e21_V_per_m2": 16.4, "asymmetry": 0.89, "Vzz_axis": "at 24° to its shortest bond (to Cd)", "isotope": "121Sb", "quadrupole_coupling_size_MHz": 215, "highest_NQR_line_MHz": 57.9}}}, "structure": {"cell": {"a": 4.657, "b": 9.086, "c": 7.797}, "sites": [["Na", "2a", 0, 0.1702, 0], ["Na", "2b", 0.5, 0.079, 0.3196], ["Ca", "2a", 0, 0.4423, 0.3729], ["Cd", "2b", 0.5, 0.3123, 0.7124], ["Sb", "2a", 0, 0.1558, 0.6022], ["Sb", "2b", 0.5, 0.3806, 0.088]], "relaxed_in": "r²SCAN+rVV10", "starting_structure": "a calculated one, made by putting other elements into a structure from the Materials Project or the Crystallography Open Database and relaxing it with the learned potential PET-OMat"}, "ground_state": {"method": "r²SCAN+rVV10", "program": "dft", "energy_above_hull_meV_per_atom": 0, "magnetic_order": "none"}, "notes_on_the_results": {"notes": ["By Löwdin's projections, Sb1's p orbital along the axis of Vzz holds 1.62 electrons, and the two across it 1.49 each on average; Sb2's p orbital along the axis of Vzz holds 1.44 electrons, and the two across it 1.53 each on average. These counts move charge from anions to cations, so they compare only between sites with like neighbours, and to about 0.03 electron. In our tests an imbalance of under 0.2 electron followed the gradient poorly.", "Where the asymmetry is near 1, Vzz's sign and axis say little."]}, "run_times": {"this_property": ["r²SCAN+rVV10 single point with electric field gradients (12 atoms, 112 k-points): 30 s on 4 vCPUs (AMD EPYC).", "r²SCAN+rVV10 single point (12 atoms, 112 k-points): 43 s on 4 vCPUs (AMD EPYC).", "Together these used 4.9 vCPU-minutes."]}}